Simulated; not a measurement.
{"formula": "ZnGeP2", "space_group": "I-42d", "property": "the optical frequencies, with the atoms that move in each", "method": {"name": "lattice dynamics at Γ, starting from the crystal as relaxed in RPBE", "program": "our DFT code", "run_in": "RPBE", "as_run": ["Our DFT code calculated the vibrations at Γ by perturbation theory in RPBE, for the relaxed crystal."], "in_general": "The harmonic frequencies at the zone centre of the primitive cell are calculated in the ground state's own method and magnetic order, for a metal or an insulator. They leave out the longitudinal shift, anharmonicity and the rest of the zone, so they can't show that a crystal is stable. Against 15 or more crystals' measurements, r²SCAN's and HSE06's highest frequency was typically 2 or 3% off, more if soft. Our DFT code gives the force constants, or VASP the forces on displaced atoms, from which our own scripts take them. The scripts impose the crystal's symmetry and the acoustic sum rule, and find the modes."}, "notes": ["Our DFT code calculated the vibrations at Γ by perturbation theory in RPBE, for the relaxed crystal."], "values": {"lowest_optical_vibration_at_Γ_in_cm⁻¹": 95, "highest_vibration_at_Γ_without_the_longitudinal_shift_in_cm⁻¹": 364}, "structure": {"cell": {"a": 5.554, "c": 10.935}, "sites": [["Zn", "4a", 0, 0, 0], ["Ge", "4b", 0, 0, 0.5], ["P", "8d", 0.2548, 0.25, 0.125]], "relaxed_in": "RPBE", "starting_structure": "a measured one from the Crystallography Open Database"}, "notes_on_the_results": {"notes": ["Optical vibrations at Γ in cm⁻¹, each with the element that has the largest share of its kinetic energy: 95 (×2, 65% Zn), 113 (50% Zn), 116 (67% Zn), 134 (×2, 54% Ge), 189 (×2, 51% Zn), 230 (68% Ge), 298 (100% P), 301 (100% P), 303 (×2, 82% P), 316 (75% P), 334 (100% P), 337 (×2, 74% P), 349 (×2, 73% P), 355 (87% P), 364 (82% P). In a polar crystal these are the transverse frequencies.", "Each element's frequency in cm⁻¹, if one of its atoms moved in every primitive cell, all in step, with the other atoms held, as a root mean square over sites and directions: Zn 160, Ge 207 and P 302. The root mean square of all the frequencies at Γ, with the three acoustic ones as zero, is 251 cm⁻¹."]}, "run_times": {"this_calculation": ["Our DFT code, RPBE DFPT Γ-point phonons with their ground state (8 atoms, 147 k-points): 33 s on 16 vCPUs (Intel Xeon)."]}}